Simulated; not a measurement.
{"formula": "RbPbIO6", "space_group": "P6_322", "property": "Bader charges", "method": {"name": "r²SCAN, with Bader's analysis of the density", "program": "our DFT code", "known_error": "In our tests on over 100 crystals, our DFT code's and VASP's mean charges of an element differed by 0.01 e in the median, and by about 0.3 e at most, in perchlorates, where our DFT code's match a calculation with all the electrons."}, "notes": ["A Bader charge is not an oxidation state: in a salt it's usually smaller, and in an alloy it also counts how the atoms share the space.", "Our own script averages the atoms' charges, and gives any maximum of the density on a bond between two like atoms of a non-metal or metalloid to those atoms.", "The values leave out spin–orbit coupling.", "The remaining notes are on the crystal's structure and ground state.", "The gap in r²SCAN is typically 20 to 30% too narrow, by our tests."], "structure": {"cell": {"a": 5.469, "c": 12.496}, "sites": [["Rb", "2a", 0, 0, 0], ["Pb", "2c", "1/3", "2/3", 0.25], ["I", "2d", "1/3", "2/3", 0.75], ["O", "12i", 0.039, 0.3994, 0.8387]], "relaxed_in": "r²SCAN", "starting_structure": "a calculated one from the Materials Project"}, "values": {"mean_charges_e": {"Rb": 0.92, "Pb": 2.17, "I": 3.56, "O": -1.11}, "mean_basin_volumes_Å3": {"Rb": 27.4, "Pb": 14.7, "I": 8.7, "O": 16.8}}, "ground_state": {"method": "r²SCAN", "program": "our DFT code", "energy_above_hull_meV_per_atom": 33, "magnetic_order": "none"}, "notes_on_the_results": {"notes": ["The basins leave out 6% of the cell, where the density is under 0.001 electrons per bohr³."]}, "run_times": {"this_property": ["Our DFT code, r²SCAN single point with Bader charges (18 atoms, 147 k-points): 21 s on 4 vCPUs (AMD EPYC)."]}}